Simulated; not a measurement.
{"formula": "Ge3As2Se6", "space_group": "R-3m", "property": "quasiparticle band gap", "method": {"name": "G₀W₀ from r²SCAN, without phonons or spin–orbit coupling, but for the values that name the coupling", "program": "dft", "known_error": "In our tests on 44 semiconductors without heavy atoms, none an oxide, G₀W₀ from r²SCAN missed the measured band gap by 0.15 eV on average, and was more often too wide."}, "notes": ["For the gap with spin–orbit coupling, each band edge is moved as the coupling moves it in r²SCAN.", "The DFT code gives the quasiparticle levels, and our own scripts extrapolate them in plane waves and k-points and interpolate them onto a denser mesh of k-points.", "Coordinates of k are in the reciprocal axes of the conventional cell."], "structure": {"cell": {"a": 3.868, "c": 57.085}, "sites": [["Ge", "3a", 0, 0, 0], ["Ge", "6c", 0, 0, 0.2751], ["As", "6c", 0, 0, 0.4504], ["Se", "6c", 0, 0, 0.0863], ["Se", "6c", 0, 0, 0.1919], ["Se", "6c", 0, 0, 0.3621]], "relaxed_in": "r²SCAN+rVV10", "starting_structure": "a calculated one from the Alexandria database"}, "values": {"band_gap_eV": 0.51, "gap_type": "indirect, but nearly direct", "valence_top_at": "near k = (0.05, 0, 0.67)", "conduction_bottom_at": "near k = (0.05, 0.05, 1.5)", "least_direct_gap_eV": 0.53, "least_direct_gap_at": "near k = (0.06, 0, 0.44)", "numerical_error_eV": 0.07, "quasiparticle_weight_at_valence_top": 0.77, "quasiparticle_weight_at_conduction_bottom": 0.77, "gap_between_the_same_states_in_r²SCAN_eV": 0.4, "gap_between_the_same_states_with_bare_exchange_eV": 3.1, "band_gap_with_spin_orbit_eV": 0.48, "gap_type_with_spin_orbit": "direct", "conduction_bottom_with_spin_orbit_at": "near k = (0.05, 0, 0.67)", "least_direct_gap_with_spin_orbit_eV": 0.48}, "ground_state": {"method": "r²SCAN+rVV10", "program": "dft", "energy_above_hull_meV_per_atom": 112, "band_gap_eV": 0.39, "magnetic_order": "none"}, "notes_on_the_results": {"notes": ["G₀W₀ starts from r²SCAN without rVV10, whose gap on this structure is 0.40 eV.", "At their nearest, the two edges' k-points lie 0.12 Å⁻¹ apart.", "On 49 k-points, with the screening and the empty bands cut off at 100 eV, G₀W₀'s gap is an unconverged 0.46 eV. Extrapolating the mesh, from 25 and 49 points, changes that by −0.05 eV. Extrapolating the basis, by runs with harder PAW files and cutoffs of up to 260 eV on a coarser mesh, and by a remainder that is fitted to higher cutoffs in small cells, changes it by +0.10 eV. An edge lies between the mesh's points, where the correction is interpolated. The numerical error is about ±0.07 eV, mostly from the basis.", "Spin–orbit coupling changes r²SCAN's gap by under 0.02 eV."]}, "run_times": {"this_property": ["G₀W₀@r²SCAN quasiparticle energies with their ground state, 4 runs (11 atoms): from 12 s (4 k-points, 644 bands, 100 eV screening cutoff) to 53 s (4 k-points, 1,271 bands, 165 eV screening cutoff) on 4 vCPUs (AMD EPYC), summing to 1.8 min.", "G₀W₀@r²SCAN quasiparticle energies with their ground state, 2 runs (11 atoms): 16 s (49 k-points, 644 bands, 100 eV screening cutoff) and 46 s (4 k-points, 2,431 bands, 260 eV screening cutoff) on 16 vCPUs (AMD EPYC).", "r²SCAN+rVV10 single point with band energies, 2 runs (11 atoms, 121 k-points): 10 s (bands at 11 k-points) and 10 s (bands at 5 k-points) on 4 vCPUs (AMD EPYC).", "r²SCAN single point, 2 runs (11 atoms): 5 s (49 k-points) and 13 s (196 k-points) on 4 vCPUs (AMD EPYC).", "r²SCAN single point with band energies, 3 runs (11 atoms, 121 k-points): from 9 s (bands at 42 k-points) to 19 s (bands at 65 k-points) on 4 vCPUs (AMD EPYC), summing to 38 s.", "r²SCAN single point with band energies (11 atoms, 121 k-points, bands at 69 k-points): 5 s on 16 vCPUs (AMD EPYC).", "r²SCAN+SOC single point with band energies (11 atoms, 64 k-points, with a search for the band edges over many further k-points): 28 s on 16 vCPUs (AMD EPYC).", "r²SCAN single point with band energies (11 atoms, 121 k-points, bands at 5 k-points): 9 s on 4 vCPUs (AMD EPYC).", "Together these used 38 vCPU-minutes."]}}